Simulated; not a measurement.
{"subject": "Segregation of Mo in place of Si to the (113) twin boundary of TiSi2 (C54)", "series": ["Guests in place of Si at the (113) twin boundary of TiSi2 (C54), in which the guest changes", "Mo in place of Si at the grain boundaries of TiSi2 (C54), in which the boundary changes"], "method": "Plane-wave PAW r²SCAN, at a cutoff of 450 eV, with no spin–orbit coupling, zero-point energy or entropy. The periodic cell has 144 sites and one guest for every 0.72 nm² of the boundary, 8.3 Å from its images. Its size is fixed, and its second boundary, whose atoms are held, is 14.3 Å away. The learned potential PET-MAD proposed forms at the boundary from 69 starts. r²SCAN relaxed 7 of those forms, mostly the likeliest to be lowest. The perfect crystal, in a cell of 96 sites, was searched likewise. Throughout, the perfect crystal included, the guest replaces one Si atom. It may prefer another sort of site, which isn't compared here. A guest beside a vacancy wasn't tried, and a large one may lie lower there. Relaxations ran to 0.015 eV/Å, looser than the program's default, on 5 k-points with a Gaussian smearing of 0.25 eV. Each energy is a single point on 28 k-points, at a smearing of 0.15 eV, with a search for lower electronic states, extrapolated to no smearing. In those the program solves a few k-points and interpolates to the rest, which isn't its default, and the search's trials take a coarser mesh. The other cells' meshes are about as dense. The other methods are such single points on r²SCAN's lowest structures, scaled to their own volume of TiSi2: PBEsol (330 eV, lengths × 0.996) and RPBE (330 eV, lengths × 1.0114). Neighbours are an element's atoms up to 1.25 times as far as its nearest. A segregation energy is a form's energy less that of the guest's lowest form in the perfect crystal, so a negative one means that the boundary binds it. Whether the guest would dissolve or precipitate isn't tested.", "known_errors": "In our tests on 6 cases in conducting compounds, twice the area moved the lowest segregation energy by 0.03 eV on average (3% of the mean size, and at most 0.05 eV), and the change in the work of separation by 0.02 eV on average (2% of the mean size, and at most 0.03 eV). Harder searches on other potentials found a form over 0.05 eV lower, in the bulk or at the boundary, in 1 of 20 random cases, and on the faces in 1 of 20. The wider cells were of NiAl, RuAl and TiN, the searches were in those, ZrN and TaN, and neither had a silicide or an antisite.", "lab_check": "Too few measurements could be compared to pass or fail our segregation energies in conducting compounds. Against the only one, a loosely measured free energy in NiAl, r²SCAN bound the guest too strongly, by 438% of the measured size.", "clean_boundary": {"method": "r²SCAN", "crystal": "C54", "disorientation_deg": 68.98, "energy_J_m2": 1.369, "excess_volume_A": 0.21, "work_of_separation_J_m2": 2.84, "roomiest_hole_radius_A": 2.13, "roomiest_hole_radius_in_the_bulk_A": 1.74, "repeat_in_coincidence_cells": 1, "found_by": "A search of 7,218 trials on interatomic potentials, ranked by the learned PET-MAD, varied the grains' slide, the boundary's number of atoms and its repeat, at the crystal's composition. r²SCAN relaxed the lowest candidates, and this is the lowest of those that ended soundly, or the simplest that ties with it. Another form lies within 3% of its energy."}, "in_the_perfect_crystal": [{"form": "in place of Si", "r²SCAN": {"site_without_the_guest": {"neighbours": "5 Si at a mean 2.66 Å and 5 Ti at a mean 2.67 Å", "Voronoi_volume_A3": 13.9}, "guest_to_neighbours_A": {"Ti": [2.56, 2.57, 2.62, 2.86, 2.86], "Si": [2.61, 2.61, 2.67, 2.67, 2.79, 2.98, 2.98]}, "guest_Voronoi_volume_A3": 14.0, "largest_move_of_the_host_A": 0.13, "guest_Bader_charge_e": -0.16}}], "at_the_boundary": [{"form": "in place of Si, 0.7 Å from the plane (the roomiest site)", "such_places_per_nm2": 2.79, "r²SCAN": {"site_without_the_guest": {"neighbours": "7 Si at a mean 2.86 Å and 5 Ti at a mean 2.83 Å", "Voronoi_volume_A3": 15.9}, "guest_off_that_site_A": 0.75, "guest_to_neighbours_A": {"Si": [2.62, 2.63, 2.64, 2.65, 2.67, 2.77, 2.81, 3.2], "Ti": [2.64, 2.83, 2.84, 3.09, 3.16]}, "guest_Voronoi_volume_A3": 15.1, "largest_move_of_the_host_A": 0.33, "guest_Bader_charge_e": 0.09, "segregation_energy_eV": -1.92}}, {"form": "in place of Si, 0.5 Å from the plane", "such_places_per_nm2": 2.79, "r²SCAN": {"site_without_the_guest": {"neighbours": "4 Ti at a mean 2.56 Å and 6 Si at a mean 2.77 Å", "Voronoi_volume_A3": 14.4}, "guest_off_that_site_A": 0.34, "guest_to_neighbours_A": {"Si": [2.54, 2.59, 2.61, 2.67, 2.72, 2.88, 2.93], "Ti": [2.55, 2.6, 2.64, 2.99]}, "guest_Voronoi_volume_A3": 14.5, "largest_move_of_the_host_A": 0.35, "guest_Bader_charge_e": -0.11, "segregation_energy_eV": -1.35}}, {"form": "in place of Si, 0.6 Å from the plane", "such_places_per_nm2": 2.79, "r²SCAN": {"site_without_the_guest": {"neighbours": "5 Si at a mean 2.52 Å and 4 Ti at a mean 2.71 Å", "Voronoi_volume_A3": 13.6}, "guest_off_that_site_A": 0.55, "guest_to_neighbours_A": {"Si": [2.42, 2.49, 2.62, 2.65, 2.66, 2.69, 2.82], "Ti": [2.54, 2.62]}, "guest_Voronoi_volume_A3": 14.0, "largest_move_of_the_host_A": 0.66, "guest_Bader_charge_e": -0.14, "segregation_energy_eV": -1.25}}, {"form": "in place of Si, 1.9 Å from the plane", "such_places_per_nm2": 2.79, "r²SCAN": {"site_without_the_guest": {"neighbours": "5 Si at a mean 2.54 Å and 4 Ti at a mean 2.68 Å", "Voronoi_volume_A3": 13.6}, "guest_off_that_site_A": 0.98, "guest_to_neighbours_A": {"Ti": [2.51, 2.54], "Si": [2.57, 2.59, 2.6, 2.6, 2.62, 2.69]}, "guest_Voronoi_volume_A3": 14.9, "largest_move_of_the_host_A": 1.61, "guest_Bader_charge_e": 0.03, "segregation_energy_eV": -1.11}}, {"form": "in place of Si, 1.8 Å from the plane", "such_places_per_nm2": 2.79, "r²SCAN": {"site_without_the_guest": {"neighbours": "7 Si at a mean 2.74 Å and 5 Ti at a mean 2.70 Å", "Voronoi_volume_A3": 13.8}, "guest_off_that_site_A": 0.69, "guest_to_neighbours_A": {"Si": [2.45, 2.64, 2.67, 2.7, 2.73, 2.74, 3.03], "Ti": [2.57, 2.58, 3.09, 3.09, 3.13]}, "guest_Voronoi_volume_A3": 14.8, "largest_move_of_the_host_A": 0.71, "guest_Bader_charge_e": -0.07, "segregation_energy_eV": -0.7}}, {"form": "off its site, 0.8 Å from the plane, with one Si site left empty 1.6 Å away", "such_places_per_nm2": 2.79, "r²SCAN": {"site_without_the_guest": {"neighbours": "5 Ti at a mean 2.66 Å and 6 Si at a mean 2.82 Å", "Voronoi_volume_A3": 14.6}, "guest_off_that_site_A": 1.61, "guest_to_neighbours_A": {"Si": [2.4, 2.45, 2.49, 2.59, 2.59, 2.67], "Ti": [2.56, 2.92, 2.95]}, "guest_Voronoi_volume_A3": 14.4, "largest_move_of_the_host_A": 1.04, "guest_Bader_charge_e": -0.12, "segregation_energy_eV": -0.63}}, {"form": "in place of Si, 1.6 Å from the plane (the tightest site)", "such_places_per_nm2": 2.79, "r²SCAN": {"site_without_the_guest": {"neighbours": "5 Si at a mean 2.67 Å and 5 Ti at a mean 2.57 Å", "Voronoi_volume_A3": 13.5}, "guest_off_that_site_A": 1.0, "guest_to_neighbours_A": {"Si": [2.4, 2.48, 2.6, 2.63, 2.65], "Ti": [2.5, 2.54, 2.82, 3.11]}, "guest_Voronoi_volume_A3": 14.3, "largest_move_of_the_host_A": 1.0, "guest_Bader_charge_e": -0.41, "segregation_energy_eV": -0.31}}], "lowest_form": {"segregation_energy_eV": {"r²SCAN": -1.92, "PBEsol": -1.86, "RPBE": -1.76}, "agreement": "The methods agree on the sign. In r²SCAN, PBEsol and RPBE the boundary binds the guest. They span 0.16 eV, or 8% of the largest."}, "cohesion": {"method": "The cell is parted at a weak cut, though not the weakest, by 13 Å of vacuum, with a dipole correction, and relaxed. The change in the work of separation is the guest's energy on the faces less that in its lowest form at the boundary (Rice and Wang's measure), so a positive one strengthens it and a negative one embrittles it. This is ideal brittle parting, with no plasticity, and it matters only as far as the guest gathers there. r²SCAN relaxed 6 of the potential's forms on the faces.", "lab_check": "Too few measurements could be compared to pass or fail our changes to cohesion in conducting compounds. r²SCAN had the right sign for 0 of 2 guests that mechanical tests find to strengthen NiAl's boundaries, or for 2 of 2 with the guest left where the cut finds it. No other compound was checked.", "doubts": ["Some of these results are doubtful; see the notes after them."], "with_the_guest_in_its_lowest_form_on_or_just_under_either_face": {"form": "in place of Si, in the outermost plane of a face that ends in Si", "r²SCAN": {"site_without_the_guest": {"neighbours": "4 Si at a mean 2.61 Å and 3 Ti at a mean 2.69 Å"}, "guest_off_that_site_A": 1.22, "guest_to_neighbours_A": {"Si": [2.42, 2.44, 2.49, 2.51], "Ti": [2.64, 2.68, 3.1, 3.18]}, "largest_move_of_the_host_A": 1.27, "guest_Bader_charge_e": -0.14, "change_in_work_function_eV": -0.18}}, "with_the_guest_left_where_that_cut_finds_it": "the same form", "notes_on_the_results": {"doubts": ["A form that counts on the faces moves three or more of the host's atoms by over 0.6 Å in this narrow cell, so its energy may depend on the coverage. ", "So its faces are metastable, and the value of a guest that disturbs them is unsure by up to about 0.5 eV."]}}, "structure": {"about": "The lowest form at the boundary, relaxed in r²SCAN, in Å, from the guest outwards. The boundary is normal to z.", "cell": [[9.515, 0.0, 0.0], [3.6, 7.522, 0.0], [0.0, 0.0, 28.52]], "atoms": "Mo 0.00 0.00 0.00; Si -2.25 -0.68 -1.16; Si -0.04 -1.56 2.12; Ti -0.01 -1.70 -2.02; Si 2.29 -0.55 -1.18; Si 1.99 1.75 0.01; Si 1.18 -2.39 0.10; Si -2.17 1.72 -0.02; Si -0.03 0.70 -2.72; Ti -2.44 -0.46 1.36; Ti 2.46 -0.47 1.34; Ti -0.05 2.86 -1.19; Ti -0.04 0.78 3.06; Si -0.01 2.86 1.43; Ti -1.22 -3.27 0.59; Si -2.34 1.78 -2.31; Si 2.48 1.80 -2.27; Si 2.35 1.89 2.36; Si -2.49 1.90 2.34; Si -3.59 -2.43 0.14; Ti 2.34 -0.44 -3.65; Ti -2.47 -0.44 -3.63; Si -2.34 -2.85 -2.49; Si 2.44 -2.81 -2.50; Si 2.38 -0.43 3.85; Si -2.37 -0.44 3.86; Si 2.30 -2.77 2.83; Si -2.43 -2.78 2.82; Si -0.03 -1.54 -4.49; Si 4.73 0.73 0.33; Si -0.07 -1.51 4.62; Ti 1.12 2.49 -4.22; Si -1.25 3.70 -3.36; Si 1.19 2.50 4.47; Ti -1.18 3.64 3.63; Si -1.21 1.33 -4.99; Ti -4.82 -1.56 -1.87; Si -4.78 -1.63 2.12; Si -1.25 1.39 5.20; Si 4.72 0.75 -2.85; Ti 4.73 0.75 3.02; Ti 4.74 2.92 -1.20; Si 4.75 2.95 1.43; Si 1.09 0.27 -5.77; Ti 1.15 0.24 5.98; Si 3.49 3.67 -3.43; Si 2.28 -2.65 -5.15; Ti 3.58 3.67 3.63; Si 3.55 1.35 -5.00; Si -2.48 -2.66 -5.14; Si 3.51 1.38 5.18; Ti 2.32 -2.67 5.38; Ti -2.43 -2.66 5.39; Si -4.78 -1.55 -4.42; Ti -1.27 -0.89 -6.57; Si -3.67 0.25 -5.77; Si -4.83 -1.53 4.61; Ti -5.99 -3.33 0.65; Si -1.20 -0.91 6.77; Ti -3.61 0.23 5.98; Ti -1.24 3.70 -5.94; Si -1.19 3.70 6.18; Si 1.16 2.58 -6.76; Ti 3.49 -0.89 -6.55; Si 1.13 2.60 6.96; Ti 5.89 2.53 -4.25; Si 1.14 -2.04 -7.33; Si 3.55 -0.92 6.76; Si -1.29 1.46 -7.51; Si 5.92 2.49 4.47; Si 1.11 -2.03 7.51; Ti 3.52 3.71 -5.98; Ti -1.22 1.44 7.73; Si 3.57 3.69 6.18; Ti 1.11 0.32 -8.31; Si 3.46 1.46 -7.52; Si -3.62 -2.05 -7.32; Si -3.65 -2.03 7.52; Si 1.18 0.28 8.51; Ti 3.53 1.44 7.72; Si -1.31 -3.14 -8.10; Ti -1.25 -3.17 8.33; Ti -3.65 0.31 -8.31; Si -1.24 -0.83 -9.11; Si -3.58 0.28 8.52; Si 5.92 2.57 -6.77; Si -1.28 -0.81 9.28; Ti -0.07 3.22 -8.89; Si 5.89 2.59 6.96; Si -0.01 3.19 9.14; Si 3.51 -0.83 -9.10; Si 3.48 -0.80 9.28; Si 1.09 -1.94 -9.82; Si 2.33 2.08 -9.67; Si -2.43 2.08 -9.67; Ti 1.15 -1.99 10.05; Si 2.30 2.08 9.85; Si -2.46 2.08 9.85; Si -0.12 0.99 -10.44; Ti 4.69 3.22 -8.89; Si -6.06 -3.15 -8.09; Si -3.67 -1.94 -9.81; Ti -0.05 0.98 10.65; Ti -6.01 -3.17 8.33; Si 4.75 3.18 9.14; Ti -3.60 -1.99 10.05; Ti -1.31 -3.09 -10.64; Si -1.23 -3.18 10.90; Si 4.64 0.98 -10.44; Ti 2.29 -0.20 -11.27; Ti -2.47 -0.20 -11.27; Si 2.31 -0.19 11.44; Ti 4.71 0.98 10.65; Si -2.45 -0.19 11.44; Si -0.07 3.34 -11.43; Si -0.05 -1.32 -11.92; Si -0.21 -1.26 11.94; Si -0.15 3.38 11.80; Si 2.28 2.16 -12.18; Si -2.48 2.17 -12.17; Ti -6.07 -3.09 -10.63; Ti 2.35 2.14 12.38; Si 4.68 3.34 -11.43; Ti -2.41 2.14 12.38; Si -5.99 -3.18 10.90; Si -4.81 -1.33 -11.92; Si -4.96 -1.26 11.94; Ti -0.16 1.04 -12.98; Si 4.60 3.38 11.80; Si -0.06 1.19 13.08; Si 2.26 -2.38 -12.80; Si -2.50 -2.38 -12.80; Ti 2.31 -2.33 13.08; Ti -2.45 -2.33 13.08; Ti 4.60 1.04 -12.98; Si 4.70 1.19 13.08; Ti -0.11 -3.63 -13.61; Si 2.32 -0.13 -13.95; Si -2.43 -0.13 -13.95; Si 0.00 -1.22 14.21; Si 1.09 2.99 -14.14; Ti -4.87 -3.63 -13.61; Si -4.76 -1.22 14.21; Si 5.84 2.99 -14.14"}, "run_times": ["relaxations with the learned potential PET-MAD, which propose the guest's sites, 3 runs (96 to 144 atoms): 245 to 311 s each on 16 vCPUs (AMD EPYC, Intel Xeon).", "r²SCAN relaxation, 28 runs (96 to 144 atoms): 79 to 1,127 s each on 8 vCPUs (AMD EPYC, AMD EPYC 9755, Intel Xeon).", "r²SCAN single point, with a search for lower electronic states, in the DFT code, 2 runs (96 atoms): 330 to 421 s each on 8 vCPUs (AMD EPYC).", "PBEsol stresses of the perfect crystal, for its lattice, in the DFT code (6 atoms): 76 s on 16 vCPUs (AMD EPYC).", "PBEsol single point, with a search for lower electronic states, in the DFT code, 2 runs (96 atoms): 173 s each on 8 vCPUs (AMD EPYC).", "RPBE stresses of the perfect crystal, for its lattice, in the DFT code (6 atoms): 59 s on 16 vCPUs (AMD EPYC).", "RPBE single point, with a search for lower electronic states, in the DFT code, 2 runs (96 atoms): 154 to 223 s each on 8 vCPUs (AMD EPYC).", "r²SCAN single point, with a search for lower electronic states, in the DFT code, 9 runs (144 atoms): 480 to 1,346 s each on 16 vCPUs (AMD EPYC, Intel Xeon).", "PBEsol single point, with a search for lower electronic states, in the DFT code, 3 runs (144 atoms): 204 to 349 s each on 16 vCPUs (AMD EPYC 9755, Intel Xeon).", "RPBE single point, with a search for lower electronic states, in the DFT code, 3 runs (144 atoms): 389 to 512 s each on 16 vCPUs (Intel Xeon).", "r²SCAN single point, with a search for lower electronic states, in the DFT code, 2 runs (144 atoms): 73 to 86 s each on one H100.", "PBEsol single point, with a search for lower electronic states, in the DFT code (144 atoms): 29 s on one H100.", "RPBE single point, with a search for lower electronic states, in the DFT code (144 atoms): 29 s on one H100."]}